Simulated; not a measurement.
{"formula": "Mo5Si3", "space_group": "I4/mcm", "property": "relaxed structure and ground state", "method": {"name": "LDA", "program": "dft", "in_general": "The crystal is relaxed with density functional theory in a plane-wave PAW code, using LDA, the local density approximation, with spin. DFT starts from a learned potential's guess (PET-MAD or PET-OMat) where that lies near the starting structure, and from the starting structure too where the guess goes far. A few collinear magnetic orders are tried wherever a moment survives, and the relaxation keeps the starting symmetry unless such an order lowers it. All this is at 0 K, for perfectly ordered crystals, without zero-point energy, spin–orbit coupling, a Hubbard U or long-range dispersion forces.", "caveats": ["Its PAW files were made for PBE, and in tests two programs' LDA formation energies typically differed by 0.01 eV per atom, and by 0.02 in oxides."]}, "structure": {"cell": {"a": 9.555, "c": 4.839}, "sites": [["Mo", "4b", 0, 0.5, 0.25], ["Mo", "16k", 0.0767, 0.2244, 0], ["Si", "4a", 0, 0, 0.25], ["Si", "8h", 0.1675, 0.6675, 0]], "relaxed_in": "LDA", "starting_structure": "a measured one from the Crystallography Open Database", "before_relaxation": {"space_group": "I4/mcm", "cell": {"a": 9.62, "c": 4.9}, "sites": [["Mo", "4b", 0, 0.5, 0.25], ["Mo", "16k", 0.074, 0.223, 0], ["Si", "4a", 0, 0, 0.25], ["Si", "8h", 0.17, 0.67, 0]]}}, "values": {"volume_Å3_per_atom": 13.81, "density_g_per_cm3": 8.48, "formation_energy_eV_per_atom": -0.452, "band_gap_eV": 0.0, "magnetic_order": "none"}, "measured": ["Measured at an unlisted temperature: a = 9.620 Å and c = 4.900 Å (Acta Chemica Scandinavica 9, 1107, 1955; COD 1537674). The relaxed volume is 2.6% smaller. In the measured cell, the relaxed fractional coordinates put every atom within 0.04 Å of its measured place."], "notes_on_the_results": {"notes": ["Relaxed Mo₅Si₃: space group I4/mcm, 16 atoms in the primitive cell, 13.81 Å³ per atom, 8.48 g/cm³", "Neighbours: Mo1 has 10 Mo (2 at 2.42 and 8 at 2.99 Å) and 4 Si at 2.57 Å. Mo2 has 6 Si at 2.50 to 2.77 Å and 9 Mo at 2.69 to 3.20 Å. Si1 has 2 Si at 2.42 Å and 8 Mo at 2.57 Å. Si2 has 10 Mo at 2.50 to 2.77 Å.", "Formation energy: −0.452 eV per atom, from bcc Mo (space group Im-3m) and Si (space group Fd-3m).", "Magnetism: no moments. No lower state came from starting with parallel spins.", "Band gap (LDA): none, so it is a metal. The density of states at the Fermi level, averaged over about 0.1 eV, is 0.53 per eV per atom."]}, "run_times": {"this_calculation": ["The learned potential PET-MAD, first guess at the structure, which DFT may not use (16 atoms): 11 s on 4 vCPUs (AMD EPYC).", "LDA single point, 5 runs (16 atoms): from 5 s (160 k-points, light settings) to 11 s (500 k-points) on 4 vCPUs (AMD EPYC), summing to 42 s.", "LDA relaxation (16 atoms, 160 k-points, 5 steps): 18 s on 4 vCPUs (AMD EPYC).", "LDA single point with band energies (16 atoms, 192 k-points, bands at 129 k-points): 7 s on 16 vCPUs (AMD EPYC).", "Together these used 6.6 vCPU-minutes."]}}